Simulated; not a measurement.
{"formula": "Cr3Ga", "space_group": "Pm-3n", "property": "relaxed structure and ground state", "method": {"name": "r²SCAN", "program": "VASP 6.6.1", "in_general": "The crystal is relaxed with density functional theory in VASP, a plane-wave PAW code, using r²SCAN, a meta-GGA functional, with spin. DFT starts from a learned potential's guess (PET-MAD or PET-OMat) where that lies near the starting structure, and from the starting structure too where the guess goes far. A few collinear magnetic orders are tried wherever a moment survives, and the relaxation keeps the starting symmetry unless such an order lowers it. All this is at 0 K, for perfectly ordered crystals, without zero-point energy, spin–orbit coupling, a Hubbard U or long-range dispersion forces. VASP gives the energies, forces and stresses, and our own optimiser moves the atoms and the cell, with the stress corrected for the finite cutoff.", "caveats": ["In our tests r²SCAN made most magnetic metals' net moments too large, a few by over half. A weak moment can be several times too large, and even a large one may not be real.", "r²SCAN puts the magnetic metals Cr, Fe and Co too low in energy beside many of their compounds, so one that has been made can seem unstable, most of all where that element is among its competing phases. In our tests, the formation energies of CoSb, Co₂P, Zr₂Co, HfCo₂, FeGe, FeSi and Cr₃Si lay about 0.1 to 0.2 eV per atom above measured ones, but those of Pt's alloys with Cr or Fe (CrPt₃, FePt, FePt₃ and Fe₃Pt) lay about as far below."]}, "notes": ["r²SCAN puts the magnetic metals Cr, Fe and Co too low in energy beside many of their compounds, so one that has been made can seem unstable, most of all where that element is among its competing phases. In our tests, the formation energies of CoSb, Co₂P, Zr₂Co, HfCo₂, FeGe, FeSi and Cr₃Si lay about 0.1 to 0.2 eV per atom above measured ones, but those of Pt's alloys with Cr or Fe (CrPt₃, FePt, FePt₃ and Fe₃Pt) lay about as far below.", "In our tests r²SCAN made most magnetic metals' net moments too large, a few by over half. A weak moment can be several times too large, and even a large one may not be real."], "caution": "Some of these results are doubtful; see the notes after them.", "structure": {"cell": {"a": 4.864}, "sites": [["Cr", "6c", 0.25, 0, 0.5], ["Ga", "2a", 0, 0, 0]], "relaxed_in": "r²SCAN", "starting_structure": "a measured one from the Crystallography Open Database", "before_relaxation": {"space_group": "Pm-3n", "cell": {"a": 4.652}, "sites": [["Cr", "6c", 0.25, 0, 0.5], ["Ga", "2a", 0, 0, 0]]}}, "values": {"volume_Å3_per_atom": 14.39, "density_g_per_cm3": 6.51, "formation_energy_eV_per_atom": -0.008, "cohesive_energy_eV_per_atom": 3.32, "band_gap_eV": 0.0, "magnetic_order": "antiferromagnetic", "net_spin_moment_μB_per_formula_unit": 0.0, "largest_atomic_spin_moment_μB": 2.97}, "measured": ["Measured at an unlisted temperature: a = 4.652 Å (Girgis, Journal of the Less-Common Metals 65, 1, 1979; COD 1524415). The relaxed volume is 14.3% larger."], "notes_on_the_results": {"notes": ["Relaxed Cr₃Ga: space group Pm-3n, 8 atoms in the primitive cell, 14.39 Å³ per atom, 6.51 g/cm³", "Neighbours: Cr has 10 Cr (2 at 2.43 and 8 at 2.98 Å) and 4 Ga at 2.72 Å. Ga has 12 Cr at 2.72 Å [icosahedron].", "Formation energy: −0.008 eV per atom, from antiferromagnetic bcc Cr (space group Im-3m) and α-Ga (space group Cmce).", "Cohesive energy: 3.32 eV per atom, from free atoms. The elements' own are Cr 3.47, Ga 2.84. These all leave out spin–orbit coupling, which usually lowers a free atom's energy more than a bound one's, and so would probably lower the crystal's cohesive energy by up to about 0.02 eV per atom.", "Magnetism: antiferromagnetic, with no net moment. Spins are opposed in all of the Cr–Cr pairs at 2.43 Å and in half at 2.98 Å. The spins form alternating (111) layers, 1.4 Å apart. The moments within atomic spheres, whose radii are about 0.4 of each atom's shortest bond and so grow with it, are Cr ±2.97 μB.", "This is the lowest state found from 25 collinear starts. On one structure close to the final one, rougher runs with fewer k-points give the states these energies in meV per Cr, by the share of Cr–Cr pairs that are opposed: this order (all at 2.43 Å and half at 2.98 Å), −572; 2/3 at 2.43 Å and 2/3 at 2.98 Å, −440; half at 2.43 Å and half at 2.98 Å, −238; 1/3 at 2.43 Å and 1/3 at 2.98 Å, −104; no moments, 0. With each relaxed and with the full k-points, this state lies 204 meV per Cr below the state without moments. The list leaves out further states, from −77 up.", "This order shifts atoms by up to 0.09 Å, which is averaged out in the structure above.", "Band gap (r²SCAN): none, so it is a metal. The density of states at the Fermi level, averaged over about 0.1 eV, is 0.42 per eV per atom."]}, "run_times": {"this_calculation": ["VASP, r²SCAN single point, 22 runs: from 1.9 min (8 atoms, 256 k-points, light settings) to 2.8 h (16 atoms, 128 k-points, spin-polarised, light settings) on 4 vCPUs, summing to 7.9 h.", "VASP, r²SCAN single point, 9 runs (spin-polarised): from 5.5 min (8 atoms, 500 k-points) to 69 min (16 atoms, 128 k-points, light settings) on 16 vCPUs, summing to 4.0 h.", "The learned potential PET-OMat, finite-difference Hessian to precondition DFT's relaxation, 11 runs: from 6 s to 13 s (both of those: 8 atoms) on 4 vCPUs, summing to 1.7 min.", "VASP, r²SCAN relaxation, 9 runs (spin-polarised): from 6.0 min (8 atoms, 256 k-points, 3 steps) to 79 min (16 atoms, 175 k-points, 6 steps) on 16 vCPUs, summing to 4.0 h.", "VASP, r²SCAN relaxation (16 atoms, 5×5×5 k-mesh, spin-polarised, 6 steps): 36 min on 32 vCPUs (AMD EPYC).", "VASP, r²SCAN relaxation (8 atoms, 256 k-points, 2 steps): 3.3 min on 4 vCPUs (AMD EPYC).", "VASP, r²SCAN single point with band energies (8 atoms, 500 k-points, bands at 125 k-points, spin-polarised): 10 min on 16 vCPUs (Intel Xeon).", "Together these used 182 vCPU-hours."]}}